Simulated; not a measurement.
{"formula": "Pb2NbO2(SeO3)2Cl", "space_group": "P2_1", "property": "point defect", "of": {"defect": "F on O's site", "site": ["O", "2a", 0.3289, 0.505, 0.7648]}, "method": {"name": "HSE06 supercell at one k-point, with the atoms held where r²SCAN left them after a search in PBEsol, and corrected for its size", "program": "VASP 6.6.1, with our DFT code for the band gap and the permittivities, and pydefect 0.10.1 for the correction"}, "notes": ["VASP then ran HSE06 on four of the defect's structures and on the perfect cell, with the atoms held. Those are the states that were stable in r²SCAN or might become so, and the hybrid hasn't tested any other charge. The valence-band top is the perfect cell's highest level, moved by r²SCAN's step from its k-point to the true top, and the gap of 3.6 eV is HSE06's by our DFT code. These values leave out spin–orbit coupling, which hardly changes the ground state's gap.", "Only the nearest neighbours are listed, so longer bonds may be left out.", "In such a compound of Nb and Pb, HSE06's gap may be too wide as well as too narrow, and the levels' depths err with it.", "The remaining notes are on the crystal's structure and ground state.", "The gap in r²SCAN is typically 20 to 30% too narrow, by our tests."], "caution": "Some of these results are doubtful; see the notes after them.", "values": {"host_band_gap_eV": 3.59, "stable_charges": null, "transition_levels": [{"charges": "+1/-1", "above_valence_band_eV": null, "below_conduction_band_eV": null}]}, "structure": {"cell": {"a": 8.656, "b": 5.429, "c": 10.803, "beta": 112.31}, "sites": [["Pb", "2a", 0.1837, 0, 0.202], ["Pb", "2a", 0.3122, 0.4523, 0.5213], ["Nb", "2a", 0.342, 0.4465, 0.9302], ["Se", "2a", 0.1142, 0.9479, 0.7932], ["Se", "2a", 0.483, 0.4443, 0.2715], ["Cl", "2a", 0.1421, 0.9306, 0.4523], ["O", "2a", 0.0918, 0.3998, 0.2654], ["O", "2a", 0.1262, 0.2184, 0.8807], ["O", "2a", 0.1759, 0.7344, 0.923], ["O", "2a", 0.3185, 0.3815, 0.1267], ["O", "2a", 0.3289, 0.505, 0.7648], ["O", "2a", 0.421, 0.6967, 0.3339], ["O", "2a", 0.4383, 0.2198, 0.3672], ["O", "2a", 0.4695, 0.1415, 0.9637]], "relaxed_in": "r²SCAN", "starting_structure": "a measured one from the Crystallography Open Database"}, "ground_state": {"method": "r²SCAN", "program": "our DFT code", "energy_above_hull_meV_per_atom": 0, "magnetic_order": "none"}, "notes_on_the_results": {"notes": ["Charges from +1 to −1 were calculated, in a supercell of 56 atoms whose images lie 10.2 Å apart. There, at one mean-value k-point, away from Γ, VASP relaxed twelve defect structures with PBEsol, and then, with r²SCAN, the best at each charge that the defect held. A relaxation stops, often at its first step in the second functional, once it is predicted to gain under 4 meV more in the first or 8 meV in the second, and that gain is counted. One that runs out of steps may have up to 50 meV left. The size correction (after Kumagai and Oba) uses a static permittivity of 13 to 29 by axis. Of three sites it is on the one that is lowest at a charge of +1, by 0.33 and 0.53 eV in PBEsol. Its other charges were started only there, and on another site its levels may differ. Of the eight sites that O has, only three were calculated.", "The study in r²SCAN has these doubts. At a charge of −1, but for the move of the conduction-band bottom to HSE06's, electrons are bound hardly more deeply than in the perfect crystal, if at all, and may lie on the host. So that charge isn't counted. Whether a charge more negative than +1 is stable isn't known, since that turns on an energy that this method can't give. The hybrid ran only on its structures, so a level beside a charge of −1 isn't settled here either.", "As the Fermi level rises through the gap, the defect's charge seems to go from +1 to −1. (+1/−1) isn't settled, and came out 2.96 eV above the valence-band top and 0.63 eV below the conduction-band bottom. It takes more than one electron at once (negative U), and there the charge 0 lies 0.10 eV higher.", "Counting from the valence-band top, the study from r²SCAN's energies, in the same gap, has (+1/−1) at 2.92 eV. Not all of that study's levels are settled.", "At a charge of +1, it has 1 Nb at 2.00 Å, where O had 1 Nb at 1.78 Å. At a charge of −1, it has 1 Nb at 2.10 Å, where O had 1 Nb at 1.78 Å.", "At a charge of −1, HSE06 leaves a force of 0.8 eV/Å, net of any in the perfect cell, on an atom, so that state might gain up to some tenths of an eV by relaxing.", "At a charge of −1 the extra electrons spread widely from each of the search's usual starting structures that settled in PBEsol, whose conduction band lies too low. So three distorted starting structures were relaxed again at a k-point where that band lies 0.33 eV higher. The lowest structure that kept those electrons localised was relaxed in r²SCAN at the usual k-point, and kept them there too."], "on_the_method": {"known_error": "Twenty donors' levels were 0.13 eV from measured ones on average, but the eight deeper than 0.1 eV were 0.3 off and the worst 1.2."}}, "run_times": {"this_property": ["Our DFT code, r²SCAN single point (28 atoms, 24 k-points): 23 s on 4 vCPUs (AMD EPYC).", "Our DFT code, r²SCAN single point (28 atoms, 96 k-points): 22 s on 16 vCPUs (AMD EPYC).", "Our DFT code, HSE06 single point with band energies (28 atoms, 30 k-points, bands at 2 k-points): 3.6 min on 32 vCPUs (Intel Xeon).", "Our DFT code, r²SCAN single point with band energies (28 atoms, 50 k-points, bands at 4 k-points): 15 s on 16 vCPUs (AMD EPYC).", "Our DFT code, r²SCAN DFPT Γ-point phonons, permittivity and Born charges with their ground state (28 atoms, 36 k-points, further k-points of its own for the field's response): 2.9 min on 16 vCPUs (AMD EPYC).", "pydefect, finite-size charge corrections, 17 runs: 2 to 3 s each on 4 vCPUs, summing to 40 s.", "Its runs, timed or not, include those on the perfect crystal, and the semilocal search for the defect's structures."]}}